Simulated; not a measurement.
{"material": "amorphous Sn₇₀Si₁₆Zn₁₄ oxide", "family": "amorphous oxide semiconductors", "design": {"base": "Sn", "second": "Zn", "second_percent": 14, "third": "Si", "third_percent": 16, "fourth": null, "fourth_percent": 0}, "nominal_atomic_percent": {"O": 65.03, "Si": 5.59, "Sn": 24.48, "Zn": 4.9}, "method": "One cell of this glass, which learned potentials quenched from the melt and DFT then relaxed. One cell's values scatter about the glass's. Springs kept the hot anions from pairing. So fast a quench leaves more disorder than a real glass has, and the composition may really crystallise or unmix. VASP then calculated the cells in r²SCAN+rVV10 at one k-point, without spin. A cell counts as relaxed if no force is over 0.15 eV/Å. A learned potential proposes how the ions follow a strain or a field, and directions in which it slides are pinned. That can leave one cell's modulus a fifth too high. The moduli are Voigt's averages, an upper bound. Neighbours are counted within 1.32 times the cation's usual distance to its three nearest anions, and their means are over the cations. The mean bond length averages each kind of bond's median. The formation energy is from the elements' crystals and molecules, whose runs had their own cutoff and k-meshes, with no correction. The electrons' responses are plain r²SCAN's. ε∞ is from our DFT code, by perturbation theory on a 3×3×3 mesh, with the cells as VASP had relaxed them. The ions' part of κ is VASP's, with Born charges from a finite field at one k-point. The spectrum is VASP's, of independent electrons on a 3×3×3 mesh, with the empty bands raised by HSE06's shift. Tauc's line is fitted where α is 30,000 to 200,000 per cm, and no gap is given where it ends well below the cells' lowest transitions. The index is at 633 nm, from our DFT code's ε∞, with that spectrum's dispersion.", "check_against_measurements": {"summary": "Against measurements on dense films and bulk glasses of oxides and oxynitrides, this method's mean error, and its root-mean-square error in a change, were: density 1% low and 5% (45 cases); Young's modulus 18% low and 21% (29 cases); index 1% high and 3% (34 cases); dielectric constant κ 3% low and 37% (76 cases); Tauc gap 13% low and 23% (31 cases, and 1 with no value). Over amorphous materials of all sorts, they were 1% high and 2% for 50 bond lengths, and 1% high and 13% for 53 coordination numbers. No formation energy or thermal conductivity was compared. Those cases had ε∞ from VASP's finite field at one k-point, so the index and κ with our DFT code's ε∞ haven't been compared with measurements.", "properties": {"density": {"bar": "met", "least_change_taken_as_resolved": "12%"}, "Young's modulus": {"bar": "missed, with an error in a change of 21% (23% among films), against a bar of 11% and 64% for predicting no change", "least_change_taken_as_resolved": "26%"}, "refractive index": {"bar": "missed, with an error in a change of 4.1% among films, against a bar of 3.5% and 19% for predicting no change", "least_change_taken_as_resolved": "7%"}, "dielectric constant κ": {"bar": "missed, with an error in a change of 37% (45% among films), against a bar of 15% and 90% for predicting no change", "least_change_taken_as_resolved": "57%"}, "mean bond length": {"bar": "missed, with an error in a change of 2.7% among films, against a bar of 2% and 22% for predicting no change", "least_change_taken_as_resolved": "4%"}, "mean coordination number": {"bar": "missed, with an error in a change of 13% (15% among films), against a bar of 10% and 69% for predicting no change", "least_change_taken_as_resolved": "17%"}}}, "atoms_in_the_cell": {"O": 67, "Si": 6, "Sn": 25, "Zn": 5}, "density_g_per_cm3": 5.902, "youngs_modulus_gpa": 121.864, "mean_coordination": 5.556, "mean_bond_length_angstrom": 2.016, "formation_energy_ev_per_atom": -1.923, "static_dielectric_constant": 14.294, "refractive_index": 2.028, "bulk_modulus_gpa": 117.333, "shear_modulus_gpa": 45.921, "electronic_dielectric_constant": 3.95, "hse06_gap_between_levels_at_gamma_ev": 2.727, "failures": [], "structure_from_the_learned_potential": {"cubic_cell_side_angstrom": 10.856, "positions_angstrom": {"O": [[7.329, 8.401, 2.441], [5.563, 6.651, 0.329], [0.505, 5.628, 7.723], [3.653, 4.327, 3.731], [10.26, 3.162, 9.038], [1.931, 2.929, 9.401], [4.565, 8.649, 8.148], [5.988, 4.931, 2.304], [0.846, 8.943, 9.802], [7.889, 5.209, 9.723], [4.46, 7.403, 5.82], [2.846, 4.114, 6.921], [1.364, 4.638, 0.989], [10.323, 5.538, 3.281], [2.542, 0.084, 9.154], [0.426, 3.157, 6.027], [4.42, 9.44, 0.764], [6.743, 6.625, 4.302], [2.16, 1.904, 0.901], [1.681, 9.806, 1.689], [4.594, 1.698, 8.068], [1.851, 5.71, 4.802], [9.751, 7.464, 8.456], [4.865, 1.141, 0.107], [9.995, 3.324, 0.918], [6.367, 4.241, 7.846], [5.124, 9.651, 3.83], [3.216, 0.266, 3.254], [8.515, 9.552, 7.706], [5.412, 4.582, 5.487], [6.96, 7.62, 9.443], [9.313, 0.958, 5.874], [8.678, 10.7, 2.503], [7.09, 2.387, 2.375], [10.761, 0.564, 9.387], [10.588, 6.509, 10.683], [1.548, 2.696, 3.304], [6.878, 10.457, 0.795], [4.42, 7.206, 2.747], [3.406, 2.151, 5.473], [2.279, 7.795, 7.396], [3.621, 5.295, 1.239], [4.675, 2.593, 2.215], [7.841, 2.409, 10.749], [10.637, 0.898, 1.185], [4.415, 6.087, 8.144], [5.793, 10.38, 9.34], [8.744, 4.033, 6.905], [7.116, 7.349, 6.821], [0.524, 10.188, 7.403], [2.342, 8.403, 4.121], [7.771, 3.976, 4.495], [9.051, 8.914, 0.442], [0.553, 10.703, 4.341], [7.913, 1.552, 8.211], [8.5, 6.19, 1.395], [5.876, 1.898, 5.068], [5.118, 3.889, 10.253], [9.8, 2.122, 3.561], [9.065, 6.275, 5.365], [2.391, 6.503, 10.079], [6.032, 9.971, 6.331], [10.23, 8.149, 2.89], [1.672, 7.097, 1.804], [8.352, 8.875, 4.898], [3.258, 10.365, 6.174], [0.15, 8.095, 5.622]], "Si": [[7.982, 9.558, 1.554], [5.049, 6.094, 1.715], [1.1, 10.315, 8.977], [2.229, 6.038, 0.722], [3.888, 7.415, 7.377], [5.433, 10.46, 0.059]], "Sn": [[10.247, 5.2, 1.35], [1.557, 9.521, 5.691], [5.824, 5.642, 9.472], [6.023, 2.7, 0.668], [2.904, 3.45, 2.0], [1.032, 3.823, 7.876], [9.194, 7.898, 6.553], [1.305, 0.708, 2.637], [4.726, 3.163, 6.811], [8.895, 1.811, 1.828], [2.137, 3.674, 5.002], [5.874, 3.474, 3.729], [3.498, 9.159, 2.515], [9.426, 0.439, 7.77], [0.922, 7.133, 8.866], [6.221, 8.447, 5.021], [8.679, 7.11, 10.272], [4.455, 0.474, 4.86], [0.791, 7.059, 3.828], [9.33, 2.901, 5.294], [0.45, 2.235, 10.609], [8.192, 3.394, 8.834], [6.556, 9.043, 8.095], [7.298, 5.328, 6.004], [8.539, 7.037, 3.353]], "Zn": [[3.526, 1.849, 9.698], [0.205, 8.73, 1.055], [4.106, 10.612, 7.963], [9.43, 10.488, 4.331], [3.776, 6.226, 4.45]]}}, "structure_relaxed_by_dft": {"cubic_cell_side_angstrom": 10.846, "positions_angstrom": {"O": [[7.321, 8.389, 2.453], [5.576, 6.644, 0.329], [0.477, 5.621, 7.734], [3.645, 4.331, 3.724], [10.246, 3.138, 9.012], [1.93, 2.943, 9.397], [4.558, 8.636, 8.149], [5.988, 4.916, 2.302], [0.85, 8.936, 9.798], [7.891, 5.206, 9.715], [4.463, 7.404, 5.811], [2.84, 4.115, 6.921], [1.367, 4.635, 1.009], [10.314, 5.513, 3.281], [2.535, 0.1, 9.143], [0.426, 3.152, 6.014], [4.411, 9.425, 0.758], [6.729, 6.608, 4.294], [2.157, 1.904, 0.9], [1.678, 9.795, 1.693], [4.592, 1.701, 8.06], [1.842, 5.704, 4.806], [9.744, 7.474, 8.458], [4.859, 1.141, 0.109], [9.982, 3.315, 0.894], [6.361, 4.245, 7.852], [5.121, 9.643, 3.816], [3.211, 0.268, 3.262], [8.499, 9.555, 7.694], [5.411, 4.574, 5.48], [6.956, 7.612, 9.42], [9.31, 0.97, 5.858], [8.673, 10.689, 2.511], [7.09, 2.378, 2.37], [10.743, 0.561, 9.383], [10.577, 6.495, 10.675], [1.556, 2.689, 3.307], [6.869, 10.455, 0.808], [4.422, 7.205, 2.743], [3.427, 2.156, 5.47], [2.271, 7.789, 7.381], [3.626, 5.295, 1.236], [4.668, 2.582, 2.224], [7.824, 2.408, 10.72], [10.629, 0.887, 1.181], [4.399, 6.068, 8.133], [5.802, 10.376, 9.331], [8.731, 4.024, 6.896], [7.109, 7.333, 6.82], [0.522, 10.185, 7.392], [2.342, 8.389, 4.121], [7.77, 3.983, 4.478], [9.036, 8.899, 0.446], [0.551, 10.695, 4.34], [7.892, 1.551, 8.189], [8.483, 6.168, 1.395], [5.901, 1.877, 5.043], [5.113, 3.889, 10.25], [9.806, 2.155, 3.534], [9.066, 6.265, 5.365], [2.387, 6.496, 10.071], [6.015, 9.966, 6.317], [10.211, 8.126, 2.888], [1.675, 7.094, 1.815], [8.335, 8.868, 4.904], [3.253, 10.363, 6.169], [0.142, 8.095, 5.614]], "Si": [[7.971, 9.548, 1.561], [5.055, 6.089, 1.716], [1.094, 10.308, 8.968], [2.231, 6.036, 0.729], [3.881, 7.404, 7.366], [5.429, 10.449, 0.058]], "Sn": [[10.234, 5.184, 1.349], [1.558, 9.513, 5.682], [5.82, 5.643, 9.46], [6.014, 2.693, 0.672], [2.902, 3.448, 1.997], [1.024, 3.819, 7.865], [9.183, 7.892, 6.556], [1.306, 0.711, 2.639], [4.722, 3.182, 6.822], [8.889, 1.798, 1.818], [2.146, 3.671, 4.999], [5.879, 3.46, 3.728], [3.492, 9.151, 2.509], [9.413, 0.448, 7.753], [0.921, 7.128, 8.861], [6.218, 8.442, 4.998], [8.668, 7.099, 10.263], [4.467, 0.472, 4.86], [0.783, 7.049, 3.834], [9.327, 2.909, 5.274], [0.453, 2.222, 10.592], [8.182, 3.389, 8.827], [6.546, 9.038, 8.079], [7.293, 5.328, 6.0], [8.526, 7.008, 3.348]], "Zn": [[3.526, 1.866, 9.694], [0.198, 8.73, 1.053], [4.098, 10.605, 7.962], [9.417, 10.459, 4.334], [3.768, 6.23, 4.444]]}}, "run_times": ["r²SCAN response to a field in our DFT code, 4 runs (100 to 103 atoms): 28 to 39 s each on one H100."]}